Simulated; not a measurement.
{"formula": "ScHBr2", "space_group": "P6_3/mmc", "property": "Bader charges", "method": {"name": "r²SCAN+rVV10, with Bader's analysis of the density", "program": "our DFT code", "known_error": "In our tests on over 100 crystals, our DFT code's and VASP's mean charges of an element differed by 0.01 e in the median, and by about 0.3 e at most, in perchlorates, where our DFT code's match a calculation with all the electrons."}, "notes": ["A Bader charge is not an oxidation state: in a salt it's usually smaller, and in an alloy it also counts how the atoms share the space.", "Our own script averages the atoms' charges, and gives any maximum of the density on a bond between two like atoms of a non-metal or metalloid to those atoms.", "The remaining notes are on the crystal's structure and ground state.", "The gap of a halide in r²SCAN+rVV10 is typically 25 to 35% too narrow, by our tests."], "values": {"mean_charges_e": {"Sc": 1.84, "H": -0.59, "Br": -0.63}, "mean_basin_volumes_Å3": {"Sc": 9.9, "H": 6.6, "Br": 30.3}}, "structure": {"cell": {"a": 3.586, "c": 13.838}, "sites": [["Sc", "2b", 0, 0, 0.25], ["H", "2c", "1/3", "2/3", 0.25], ["Br", "4f", "1/3", "2/3", 0.6173]], "relaxed_in": "r²SCAN+rVV10", "starting_structure": "a calculated one from the Open Quantum Materials Database"}, "ground_state": {"method": "r²SCAN+rVV10", "program": "our DFT code", "energy_above_hull_meV_per_atom": 0, "magnetic_order": "none"}, "run_times": {"this_property": ["Our DFT code, r²SCAN+rVV10 single point with Bader charges (8 atoms, 363 k-points): 11 s on 4 vCPUs (Intel Xeon)."]}}